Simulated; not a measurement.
{"formula": "ScMgPdAu", "space_group": "F-43m", "property": "relaxed structure and formation energy", "method": {"name": "r²SCAN", "program": "our DFT code", "known_error": "On alloys and other crystals with few anions or none in our tests, it missed measured formation enthalpies by 0.05 eV per atom and volumes by 1.5% on average. Its competing phases and elements may have used any of our builds. Put on one zero, their energies agreed within 0.13 meV per atom in nine of ten, but about one magnetic run in fifty ended in another state."}, "notes": ["A learned potential took the relaxation's first steps, and DFT finished it. No distortion of lower symmetry was looked for, except any that an order of spins or orbitals brings, so the crystal may be unstable against one.", "The values with spin–orbit coupling rest on a further run, with no atom moved. All the others leave it out. In our tests on six compounds, our DFT code and VASP differed by 0.01 eV per atom on average in the coupling's effect on the formation energy.", "The hull is built from a list of measured and predicted phases of these elements, in the same method. Most of those were relaxed by a learned potential and then loosely by DFT, which in a few left the potential's cell as it was.", "In our tests the cohesive energies of 22 transition metals missed by 0.4 eV per atom on average, and a compound carries its elements' errors in proportion.", "The states at the Fermi level are averaged over about 0.1 eV.", "The formation energy is relative to hcp Sc (ferromagnetic in r²SCAN, unlike the real metal; the moments lower that metal by about 40 meV per Sc atom), hcp Mg, fcc Pd (ferromagnetic in r²SCAN, unlike the real metal; the moments lower that metal by about 10 meV per Pd atom) and fcc Au.", "Our list of phases has no other structure of this formula, so none was compared."], "structure": {"cell": {"a": 6.553}, "sites": [["Sc", "4a", 0, 0, 0], ["Mg", "4b", 0.5, 0.5, 0.5], ["Pd", "4c", 0.25, 0.25, 0.25], ["Au", "4d", 0.75, 0.75, 0.75]], "relaxed_in": "r²SCAN", "before_relaxation": {"source": "a calculated one from the Open Quantum Materials Database", "space_group": "F-43m", "cell": {"a": 6.595}, "sites": [["Sc", "4a", 0, 0, 0], ["Mg", "4b", 0.5, 0.5, 0.5], ["Pd", "4c", 0.25, 0.25, 0.25], ["Au", "4d", 0.75, 0.75, 0.75]]}}, "values": {"formation_energy_eV_per_atom": -0.801, "energy_above_hull_meV_per_atom": 5, "cohesive_energy_eV_per_atom": 4.12, "band_gap_eV": 0.0, "states_at_fermi_level_per_eV_per_atom": 0.51, "unenhanced_sommerfeld_coefficient_mJ_per_K2_per_mol_of_atoms": 1.2, "density_g_per_cm3": 8.79, "volume_Å3_per_atom": 17.59, "magnetic_order": "none", "formation_energy_with_spin_orbit_eV_per_atom": -0.815, "band_gap_with_spin_orbit_eV": 0.0, "states_at_fermi_level_with_spin_orbit_per_eV_per_atom": 0.49, "dimensions_of_bonding": 3, "is_polar": false, "nearest_neighbours_Å": {"Mg–Pd": 2.84, "Sc–Au": 2.84}, "neighbours": {"Sc": "4 Au at 2.84 Å, 4 Pd at 2.84 Å and 6 Mg at 3.28 Å", "Mg": "4 Pd at 2.84 Å, 4 Au at 2.84 Å and 6 Sc at 3.28 Å", "Pd": "4 Mg at 2.84 Å, 4 Sc at 2.84 Å and 6 Au at 3.28 Å", "Au": "4 Sc at 2.84 Å, 4 Mg at 2.84 Å and 6 Pd at 3.28 Å"}, "lowest_mixture_of_other_formulas": [{"formula": "ScMgAu2", "space_group": "Fm-3m", "share_of_atoms": 0.5, "formation_energy_eV_per_atom": -0.781, "structure_is_from": "the Materials Project"}, {"formula": "ScMgPd2", "space_group": "Fm-3m", "share_of_atoms": 0.5, "formation_energy_eV_per_atom": -0.831, "structure_is_from": "the Materials Project"}], "energy_above_that_mixture_meV_per_atom": 5}, "notes_on_the_results": {"notes": ["No lower state came from starting with parallel or opposed spins."]}, "run_times": {"relaxation_and_ground_state": ["The learned potential PET-MAD, first guess at the structure, which DFT may not use (4 atoms): 16 s on 4 vCPUs (AMD EPYC).", "Our DFT code, r²SCAN single point, 8 runs: from 5 s (4 atoms, 432 k-points, light settings) to 18 s (8 atoms, 256 k-points, spin-polarised, light settings) on 4 vCPUs (AMD EPYC), summing to 70 s.", "Our DFT code, r²SCAN relaxation, 2 runs (4 atoms, 4 steps): 9 s (8×8×8 k-mesh) and 16 s (14×14×14 k-mesh) on 4 vCPUs (AMD EPYC).", "Our DFT code, r²SCAN single point with band energies (4 atoms, 9×9×9 k-mesh, bands at 108 k-points): 9 s on 4 vCPUs (AMD EPYC).", "Our DFT code, r²SCAN single point with density of states (4 atoms, 2,000 k-points): 13 s on 4 vCPUs (AMD EPYC).", "Our DFT code, r²SCAN+SOC single point with density of states (4 atoms, 2,000 k-points): 13 s on 16 vCPUs (AMD EPYC).", "Together these used 12 vCPU-minutes."]}}